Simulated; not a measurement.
{"formula": "HfS2", "space_group": "P-3m1", "property": "self-trapping of a carrier as a small polaron", "of": {"carrier": "electron"}, "method": {"name": "r²SCAN+rVV10 supercell at one k-point, searched from several distortions in PBEsol, with the carrier's self-interaction avoided by taking its energy from an orbital of the distorted, neutral cell and its forces from a run with a twentieth of it", "program": "VASP 6.6.1, with our DFT code for the permittivities", "known_error": "In 34 cases in oxides and halides, of which only three were free holes, it agreed with measurement on whether a carrier traps itself."}, "notes": ["A starting distortion around a single atom was calculated for Hf, and for no other element.", "The values leave out spin–orbit coupling.", "The remaining notes are on the crystal's structure and ground state.", "The gap in r²SCAN+rVV10 is typically 20 to 30% too narrow, by our tests."], "caution": "The crystal's structure or ground state is in some doubt; see the notes after the results.", "structure": {"cell": {"a": 3.63, "c": 5.88}, "sites": [["Hf", "1a", 0, 0, 0], ["S", "2d", "1/3", "2/3", 0.2445]], "relaxed_in": "r²SCAN+rVV10", "starting_structure": "a calculated one from the Materials Project"}, "values": {"trapping_energy_eV": 0.0}, "ground_state": {"method": "r²SCAN+rVV10", "program": "our DFT code", "energy_above_hull_meV_per_atom": 0, "magnetic_order": "none"}, "notes_on_the_results": {"notes": ["The supercell has 54 atoms, and its images lie 10.9 Å apart. In that cell, at one mean-value k-point, away from Γ, VASP relaxed two starting distortions with PBEsol, in which none bound the electron, and then the likeliest of them with r²SCAN+rVV10. In r²SCAN+rVV10, at that k-point, the undistorted cell's lowest empty orbital is 82% on Hf and 18% on S, counting only what lies within spheres about the atoms, which would miss much of it if it is s-like.", "No self-trapped electron was found. From the likeliest starting structure it spread too far to count as localised in both functionals, even when the forces that it exerts on the atoms were artificially increased. So the trapping energy is given as 0. A large polaron, wider than the cell, isn't ruled out.", "The remaining notes are on the crystal's structure and ground state.", "Only estimates put some other structures of this formula higher, so one may still be lower. They rest on stored DFT results in our DFT code's r²SCAN, shifted by a fit to the scale of our DFT code's r²SCAN+rVV10. Only the shift depends on structures that a learned potential relaxed."]}, "run_times": {"this_property": ["Our DFT code, r²SCAN single point, 2 runs (3 atoms): 3 s (196 k-points) and 5 s (700 k-points) on 4 vCPUs (AMD EPYC).", "Our DFT code, r²SCAN single point with band energies, 2 runs (3 atoms, 196 k-points): 5 s (bands at 61 k-points) and 6 s (bands at 119 k-points) on 4 vCPUs (AMD EPYC).", "Our DFT code, r²SCAN DFPT Γ-point phonons, permittivity and Born charges with their ground state (3 atoms, 288 k-points, 288-point k-mesh for the density and further k-points of its own for the field's response): 22 s on 4 vCPUs (AMD EPYC)."]}}